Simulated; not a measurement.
{"formula": "TmCuAl", "space_group": "P-62m", "property": "plasma frequency and Fermi velocity", "method": {"name": "r²SCAN", "program": "Our DFT code and BoltzTraP2 26.3.1", "known_error": "In our tests on 28 metals, its plasma frequencies missed the measured ones by 13% in the median and were mostly too high, most of all in the magnets Fe and FeSn, at 1.7 and 2.6 times the measured."}, "notes": ["BoltzTraP2 interpolated the bands from 680 irreducible k-points. The sums over the Fermi surface are at 300 K, without spin–orbit coupling. The plasma frequency is Drude's, unscreened. All electrons are taken to have one mean free path λ, which isn't calculated. Correlations that make electrons heavier are left out.", "The remaining notes are on the crystal's structure and ground state.", "Tm is calculated as trivalent, with its 4f electrons held in the core, so their moment and levels are left out. Its PAW file is pslibrary's, regenerated with an added f projector that was set by agreement with VASP."], "caution": "The crystal's structure or ground state is in some doubt; see the notes after the results.", "structure": {"cell": {"a": 6.922, "c": 3.945}, "sites": [["Tm", "3f", 0.4148, 0, 0], ["Cu", "1a", 0, 0, 0], ["Cu", "2d", "1/3", "2/3", 0.5], ["Al", "3g", 0.7639, 0, 0.5]], "relaxed_in": "r²SCAN", "starting_structure": "a calculated one from the Materials Project"}, "values": {"plasma_frequency_eV": 4.16, "rms_fermi_velocity_1e5_m_per_s": 4.6, "resistivity_times_mean_free_path_1e-16_ohm_m2": 13.8, "lowest_plasma_frequency_eV": 3.83, "highest_plasma_frequency_eV": 4.77, "resistivity_times_mean_free_path_along_best_axis_1e-16_ohm_m2": 10.8, "resistivity_times_mean_free_path_along_worst_axis_1e-16_ohm_m2": 16.1}, "ground_state": {"method": "r²SCAN", "program": "our DFT code", "energy_above_hull_meV_per_atom": 0, "magnetic_order_without_4f_moments": "none"}, "notes_on_the_results": {"notes": ["The plasma frequency is 3.83 eV in the ab plane and 4.77 along c, with a root mean square of 4.16. On their own k-mesh, these sums have 0.57 states per eV and atom at the Fermi level.", "The resistivity times λ is 16.1 × 10⁻¹⁶ Ω m² in the ab plane and 10.8 along c, with a harmonic mean of 13.8.", "The remaining notes are on the crystal's structure and ground state.", "Learned potentials relaxed some other structures of this formula and put them higher, and DFT didn't calculate them, so one may still be lower."]}, "run_times": {"this_property": ["Our DFT code, r²SCAN single point with band energies, 6 runs (9 atoms, 360 k-points): from 24 s (bands at 56 k-points) to 81 s (bands at 320 k-points) on 4 vCPUs, summing to 4.8 min.", "Our DFT code, r²SCAN single point with band energies (9 atoms, 360 k-points, bands at 680 k-points): 4 s on one H100 GPU.", "BoltzTraP2, band interpolation and Boltzmann transport, 4 runs (9 atoms): from 5 s (6 bands, 56 irreducible k-points) to 8 s (7 bands, 680 irreducible k-points) on 4 vCPUs (Intel Xeon), summing to 25 s.", "Together these used 21 vCPU-minutes and 4 s of an H100."]}}